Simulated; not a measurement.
{"formula": "BaAu2", "space_group": "P6/mmm", "property": "electric field gradients and quadrupole couplings", "method": {"name": "r²SCAN", "program": "dft", "known_error": "These runs use's own PAW data, which differ from the ground state's."}, "notes": ["The gradients are for atoms at rest. Vzz is the tensor's principal value of largest size. A coupling is the size of eQVzz/h, for the isotope's tabulated quadrupole moment Q (Stone, IAEA, INDC(NDS)-0833, 2021).", "Spin–orbit coupling is left out, which can move the gradients at and beside Au. In our tests it moved some heavy elements' by next to nothing, and Bi's in Bi₂Se₃ by over half."], "caution": "Some of these results are doubtful; see the notes after them.", "structure": {"cell": {"a": 4.841, "c": 4.196}, "sites": [["Ba", "1a", 0, 0, 0], ["Au", "2d", "1/3", "2/3", 0.5]], "relaxed_in": "r²SCAN", "starting_structure": "a measured one from the Crystallography Open Database"}, "values": {"sites": {"Ba": {"Vzz_1e21_V_per_m2": -0.32, "asymmetry": 0.0, "isotope": "137Ba", "quadrupole_coupling_size_MHz": 1.81, "highest_NQR_line_MHz": 0.906}, "Au": {"Vzz_1e21_V_per_m2": 26.7, "asymmetry": 0.0, "Vzz_axis": "along c", "isotope": "197Au", "quadrupole_coupling_size_MHz": 353, "highest_NQR_line_MHz": 176}}}, "ground_state": {"method": "r²SCAN", "program": "dft", "energy_above_hull_meV_per_atom": 0, "magnetic_order": "none"}, "notes_on_the_results": {"notes": ["By Löwdin's projections in the DFT code, Au's d orbitals hold 9.75 electrons, and dxy + dx²−y² − (dxz + dyz)/2 − dz² is −0.01, with z along the axis of Vzz. These counts move charge from anions to cations, so they compare only between sites with like neighbours, and to about 0.03 electron. A positive imbalance makes Vzz more positive, but uneven p orbitals, which aren't counted, often outweigh it.", "The gradient at Au is less sure than the known error says. Those of linear gold(I) were 11 to 38% too small, and those of square-planar gold(III) up to 1.9 mm/s off, most of all where the measured one is near zero.", "At Ba, a coarser mesh of k-points may change the gradient by up to a quarter, or by 0.04 × 10²¹ V/m² where it is small."]}, "run_times": {"this_property": ["r²SCAN single point with electric field gradients (3 atoms, 14,283 k-points): 2.1 min on 4 vCPUs (Intel Xeon).", "r²SCAN single point with electric field gradients on a coarser k-mesh as a check (3 atoms, 5,780 k-points): 37 s on 4 vCPUs (Intel Xeon).", "r²SCAN single point (3 atoms, 3,136 k-points): 8 s on 4 vCPUs (AMD EPYC).", "Together these used 12 vCPU-minutes."]}}